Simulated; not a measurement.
{"formula": "KSn2VF8", "space_group": "P-1", "property": "refractive index and optical absorption", "method": {"name": "r²SCAN+U+rVV10 by independent particles, moved to HSE06's gap, without excitons, local fields, phonons or spin–orbit coupling", "program": "dft", "known_error": "We have no test on magnets, and in our tests on 54 other crystals with direct gaps over 1.2 eV, it missed the refractive index measured below the gap by 3% on average."}, "notes": ["In a magnet one shift for all transitions is crude, and those within an ion's own shell, which colour many such crystals, are missing.", "The onsets share the error of HSE06's gap. In our tests on 44 magnetic insulators of 3d metals, HSE06 missed the measured gap, mostly an edge of absorption, by 0.7 eV on average, and was usually too wide.", "Coordinates of k are in the reciprocal axes of the conventional cell.", "The remaining notes are on the crystal's structure and ground state.", "In our tests on five chlorides and bromides, the gap in r²SCAN with a U was up to 1.5 eV too narrow. We have tested no fluoride, whose gap may be several eV too narrow.", "r²SCAN+U+rVV10 can choose the wrong magnetic order, or give one to a crystal that really has none."], "caution": "Some of these results are doubtful; see the notes after them.", "values": {"refractive_index_at_long_wavelengths": 1.68, "electronic_permittivity": 2.83, "refractive_index_at_589_nm": 1.71, "refractive_index_at_589_nm_by_polarisation": {"at 36° from b": 1.66, "at 36° from a": 1.66, "at 13° from c": 1.81}, "birefringence_at_long_wavelengths": 0.131, "birefringence_at_589_nm": 0.154, "abbe_number": 31, "onset_of_direct_absorption_at_1_per_μm_eV": 3.58, "onset_above_band_gap_eV": 0.13, "onset_of_direct_absorption_at_10_per_μm_eV": 5.43, "direct_absorption_at_589_nm_per_μm": 0, "efficiency_of_an_ideal_solar_cell_0.5_μm_thick_by_direct_absorption_percent": 0.3}, "structure": {"cell": {"a": 5.296, "b": 5.056, "c": 7.036, "alpha": 95.89, "beta": 97.25, "gamma": 90.75}, "sites": [["K", "1a", 0, 0, 0], ["Sn", "2i", 0.5044, 0.5011, 0.2624], ["V", "1b", 0, 0, 0.5], ["F", "2i", 0.028, 0.289, 0.3528], ["F", "2i", 0.2604, 0.1563, 0.7227], ["F", "2i", 0.2591, 0.832, 0.3618], ["F", "2i", 0.2841, 0.5895, 0.0065]], "relaxed_in": "r²SCAN+U+rVV10 (U = 1 eV on V)", "starting_structure": "a calculated one from the Alexandria database"}, "ground_state": {"method": "r²SCAN+U+rVV10", "program": "dft", "energy_above_hull_meV_per_atom": 34, "magnetic_order": "ferromagnetic", "kind_of_order_is_decided_in_this_method": false}, "notes_on_the_results": {"notes": ["Every transition is moved up by 1.67 eV, which makes the least direct gap 3.55 eV, as in HSE06. The band gap in HSE06 is 3.45 eV, and without a phonon or the flip of a spin nothing is absorbed between the two.", "The transition across r²SCAN+U+rVV10's least direct gap, at a point near k = (−0.22, 0.27, 0.48), is forbidden or nearly so: its Kane energy 2|p|²/m is under 0.01 eV. No transition at that point up to 3.0 eV higher has a mean Kane energy of 1 eV.", "Some polarisation reaches 1 per μm at 3.55 eV, but from 3.66 to 4.11 eV none does, and only at 5.27 eV do they all. The first polarisation lies at 31° from a and the last at 42° from b, 65° apart. In between, the strongest absorption falls back to 0.00 per μm, at 3.98 eV.", "Up to 11 eV, the mean ε₂, smoothed by 0.1 eV, has peaks of 3.3 at 5.8 eV, 2.5 at 8.3 eV, 3.3 at 9.0 eV and 2.5 at 9.9 eV.", "A weaker band lies below the main absorption, and the onset at 1 per μm may be either's.", "The remaining notes are on the crystal's structure and ground state.", "The crystal's relaxation moved far from the starting structure.", "The crystal's strongest bonds, judged by their lengths, formed layers before its relaxation, and now form a three-dimensional network.", "The magnetic order is undecided, since the lowest states are too close to rank with confidence."]}, "run_times": {"this_property": ["HSE06 single point with band energies (12 atoms, 40 k-points, bands at 7 k-points, spin-polarised): 70 s on 16 vCPUs (Intel Xeon).", "r²SCAN+U+rVV10 single point with independent-particle optics (12 atoms, 200 k-points, 98 bands, k·p interpolation between the k-points, spin-polarised): 59 s on 16 vCPUs (Intel Xeon).", "r²SCAN+U+rVV10 single point with independent-particle optics (12 atoms, 200 k-points, 1 k-point for the optics, 24 empty bands, spin-polarised): 91 s on 16 vCPUs (Intel Xeon).", "Together these used 59 vCPU-minutes."]}}